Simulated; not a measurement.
{"formula": "CdSiAsP", "space_group": "Cc", "property": "lattice thermal conductivity", "of": {"temperature_K": 300}, "method": {"name": "the phonons' Boltzmann equation with three-phonon, four-phonon and isotope scattering, and wave-like tunnelling between branches, on forces from r²SCAN", "program": "The DFT code, phono3py 4.13 and FourPhonon 1.3, with our own scripts for the force constants", "known_error": "In our test of r²SCAN near 300 K on 44 crystals that are bonded in three dimensions, it lay typically 13% above single crystals' measured values and 50% above polycrystals', and one in ten was off by a factor of 2."}, "notes": ["As and P are ordered here on sites with like surroundings, over which a real sample may mix them at random. The conductivity is the ordered model's. Scattering by disorder is left out, so the disordered alloy's may be several times lower, above all where it mixes unlike masses.", "The conductivity is a mean over directions, for the perfect lattice as it is at 0 K, whether or not that survives to this temperature.", "The force constants were fitted to the forces in 178 randomly displaced supercells, with Born charges found by perturbation theory with r²SCAN.", "The strongest bonds set the cubic forces' share, which says little of a loosely held atom.", "The carriers' medians are weighted by the heat that each mode carries, and that of the free path needn't be the product of the other two. These medians follow whichever modes still carry the heat, so more scattering can raise them.", "Branches are counted from the lowest at each wavevector.", "The phonons' mesh has 1,458 wavevectors, and a listed mode's share of the heat is that of all its equivalent wavevectors together. The modes nearest Γ also stand for the longer waves that the mesh misses, so their shares, and those of the lowest frequencies, depend on the mesh.", "Tunnelling between branches is in the conductivity, and is left out of the shares of the heat and of the medians.", "The grains' walls are taken to scatter every phonon. The values by axis within one grain have the bulk crystal's tunnelling.", "Wavevectors q are in the reciprocal axes of the conventional cell. After ≡ comes the shortest equivalent one.", "The remaining notes are on the crystal's structure and ground state.", "The gap in r²SCAN is typically 20 to 30% too narrow, by our tests."], "structure": {"cell": {"a": 8.217, "b": 8.213, "c": 6.694, "beta": 127.05}, "sites": [["Cd", "4a", 0, 0.1332, 0], ["Si", "4a", 0.0128, 0.38, 0.5], ["As", "4a", 0.1545, 0.1443, 0.7493], ["P", "4a", 0.1121, 0.3991, 0.251]], "relaxed_in": "r²SCAN", "starting_structure": "a calculated one from the Open Quantum Materials Database"}, "values": {"conductivity_W_per_m_K": 9.9, "conductivity_by_axis_W_per_m_K": {"a": 10, "b": 8.6, "c": 10}, "isotopically_pure_conductivity_W_per_m_K": 10, "conductivity_in_100_nm_grains_W_per_m_K": 3.2, "conductivity_by_axis_within_one_100_nm_grain_W_per_m_K": {"a": 3.4, "b": 2.9, "c": 3.4}, "frequency_below_which_heat_is_carried_in_100_nm_grains_cm-1": {"50%": 51, "90%": 168}, "percent_of_heat_by_the_lowest_three_branches_in_100_nm_grains": 60, "lattice_thermal_diffusivity_mm2_per_s": 6.1, "isochoric_heat_capacity_MJ_per_m3_K": 1.62, "heat_carriers": {"median_free_path_nm": 390, "median_speed_km_per_s": 2.6, "median_lifetime_ps": 130, "percent_of_heat_capacity_that_carries_half_the_heat": 0.27}, "frequency_below_which_heat_is_carried_cm-1": {"50%": 32, "90%": 77}, "percent_of_heat_by_frequency_cm-1": {"0 to 20": 17, "20 to 40": 50, "40 to 60": 18, "60 to 80": 6, "80 to 100": 2, "100 to 120": 1, "120 to 140": 1, "140 to 160": 2, "over 160": 4}, "percent_of_heat_by_branch": {"1": 32, "2": 31, "3": 23, "4": 2, "5": 3, "6": 2, "7 to 24": 7}, "modes_that_carry_the_most_heat": [{"branch": 3, "at": "q = (1/9, 0, 0)", "equivalent_wavevectors": 2, "frequency_cm-1": 32, "speed_km_per_s": 5.4, "lifetime_ps": 210, "percent_of_heat": 3.9}, {"branch": 3, "at": "q = (1/9, 1/9, 0)", "equivalent_wavevectors": 4, "frequency_cm-1": 38, "speed_km_per_s": 4.9, "lifetime_ps": 150, "percent_of_heat": 3.7}, {"branch": 2, "at": "q = (1/9, 0, 0)", "equivalent_wavevectors": 2, "frequency_cm-1": 16, "speed_km_per_s": 2.8, "lifetime_ps": 710, "percent_of_heat": 3.5}, {"branch": 3, "at": "q = (0, 1/9, 0)", "equivalent_wavevectors": 2, "frequency_cm-1": 24, "speed_km_per_s": 5.2, "lifetime_ps": 210, "percent_of_heat": 2.7}, {"branch": 3, "at": "q = (1/9, 1/9, −1/9)", "equivalent_wavevectors": 4, "frequency_cm-1": 38, "speed_km_per_s": 4.7, "lifetime_ps": 120, "percent_of_heat": 2.7}, {"branch": 1, "at": "q = (1/9, 1/9, −1/9)", "equivalent_wavevectors": 4, "frequency_cm-1": 18, "speed_km_per_s": 3.0, "lifetime_ps": 280, "percent_of_heat": 2.5}, {"branch": 3, "at": "q = (1/9, 0, −1/9)", "equivalent_wavevectors": 2, "frequency_cm-1": 32, "speed_km_per_s": 5.2, "lifetime_ps": 140, "percent_of_heat": 2.5}, {"branch": 2, "at": "q = (1/9, 0, −1/9)", "equivalent_wavevectors": 2, "frequency_cm-1": 16, "speed_km_per_s": 2.8, "lifetime_ps": 470, "percent_of_heat": 2.4}], "heat_capacity_weighted_anharmonic_linewidth_percent_of_frequency": 0.92, "cubic_forces_at_classical_thermal_displacements_percent_of_harmonic": 17, "four_phonon_percent_of_heat_carrying_phonons_scattering": 11, "tunnelling_percent_of_conductivity": 1}, "ground_state": {"method": "r²SCAN", "program": "dft", "energy_above_hull_meV_per_atom": 3, "magnetic_order": "none"}, "notes_on_the_results": {"notes": ["The conductivity would be 13% higher without four-phonon scattering, and 1% lower in the relaxation-time approximation.", "Our own correction for the longest sound waves, which phono3py's mesh samples poorly, gives 19% of the conductivity.", "By the fitted force constants, the lowest optical mode at Γ is 59 cm⁻¹, moving the atoms mostly along a, with 71% of its kinetic energy on Cd and 21% on As; and the lowest mode of the waves that double the cell, at the zone-boundary point q = (1, 0, 0) ≡ (0, 1, 0), is 49 cm⁻¹, with 71% of its kinetic energy on Cd and 27% on As.", "A separate calculation of its harmonic spectrum, by frozen waves, found no imaginary mode at its own wavevectors."]}, "run_times": {"this_property": ["Drawing of randomly displaced supercells: 2 s on 4 vCPUs (AMD EPYC).", "r²SCAN single point, 62 runs: from 11 s (40 atoms, 2×2×2 k-mesh) to 22 s (40 atoms, 12 k-points) on 16 vCPUs (AMD EPYC), summing to 15 min.", "r²SCAN single point, 120 runs: from 13 s (24 atoms, 9 k-points) to 44 s (32 atoms, 12 k-points) on 4 vCPUs (AMD EPYC), summing to 53 min.", "r²SCAN DFPT permittivity and Born charges with their ground state (8 atoms, 128 k-points, further k-points of its own for the field's response): 58 s on 16 vCPUs (AMD EPYC).", "phono3py and FourPhonon, phonon Boltzmann transport with three-phonon scattering and randomly sampled four-phonon processes, after a fit of force constants to given forces (8 atoms, 1,458 three-phonon q-points): 5.7 min on 16 vCPUs (AMD EPYC).", "Together these used 9.3 vCPU-hours."]}}